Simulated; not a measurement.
{"material": "amorphous In₉₂Hf₈ oxide", "nominal_atomic_percent": {"Hf": 3.15, "In": 36.22, "O": 60.63}, "how_its_cells_were_made": "The learned potential PET-MAD-S 1.6 cooled 6 melts of about 100 atoms (starting temperature 3100 to 3900 K) at 69 to 85 K/ps, with its pressure corrected to DFT's, to 45% of their starting temperature, and then to 300 K in a few ps. VASP, in r²SCAN+rVV10 without spin, then relaxed each glass's atoms and volume at 0 K. Springs kept the hot anions from pairing. So fast a quench leaves more disorder than a real glass has, and the composition may really crystallise or unmix.", "remarks": ["Some of these results are doubtful; see the notes after them."], "cells": 5, "density": {"method": "The volume that VASP's r²SCAN+rVV10 gave after the learned potential's quench.", "known_error": "It was 4% from the measured density (root mean square) in 45 oxide glasses and dense films.", "g_per_cm3": 7.16}, "thermal_conductivity": {"method": "Calculated by the harmonic theory of Allen and Feldman, in r²SCAN+rVV10 without spin, by our plane-wave PAW DFT code. That relaxed each cell's atoms again at its volume, to 0.003 eV/Å, and found its force constants by perturbation theory, at 500 eV and Γ. They were interpolated to 4×4×4 wavevectors, with the long-ranged forces of the Born charges. A mode's diffusivity sums its couplings to the others by the heat flux, and we gave that sum's delta function a Gaussian's standard deviation of 0.97 to 1 meV, which is four spacings of the lower half of the modes. The modes have Bose–Einstein statistics, and the structure is frozen at every temperature. Anharmonicity, the long free paths of sound waves, any electrons' heat and a film's interfaces are left out.", "known_error": "It usually reads low, and it failed its check on films. For about 55 bulk oxide glasses at room temperature, it gave a median 0.8 of the measured value, and 0.65 to 1.1 for eight in ten. About a quarter of those were measured as diffusivities, which we multiplied by our own heat capacities. For 19 oxide and nitride films the median was 0.8 too, but that range was 0.5 to 1.6, and it predicted the changes between one laboratory's films no better than assuming none. In–Zn and In–Ga–Zn oxides read 0.45 to 0.75, and no oxide of Hf or Zr could be checked. Other temperatures are nearly unchecked, and the cold values can be much lower still, as Si₃N₄'s was at 100 K.", "numerical_tests": "In tests on three to fourteen oxide cells each, other k-points, a higher cutoff or HSE06 moved the value at 300 K by under 2%. Twice the atoms moved Al₂O₃'s by 2%, and SiO₂'s by −1 ± 8%. VASP's force constants, with our own sum, agreed within 3% in two cells.", "cautions": ["Some of these results are doubtful; see the notes after them."], "at_300_k_w_per_m_k": 0.813, "its_standard_error_over_the_cells": 0.01, "by_cell_at_300_k_w_per_m_k": {"1": 0.788, "2": 0.864, "3": 0.801, "4": 0.821, "5": 0.794}, "thermal_diffusivity_at_300_k_mm2_per_s": 0.326, "by_temperature_w_per_m_k": {"100 K": 0.457, "150 K": 0.601, "200 K": 0.7, "250 K": 0.767, "300 K": 0.813, "400 K": 0.869, "500 K": 0.898, "600 K": 0.915}, "notes_on_the_results": {"cautions": ["In cell 2, the Bragg reflections are near or over our limit for a glass, so there may be some crystalline order."]}}, "minimum_thermal_conductivity": {"method": "Cahill and Pohl's formula, for comparison, with the speeds of sound from Voigt's averages of VASP's r²SCAN+rVV10 elastic constants. For those a learned potential proposed how the ions follow a strain.", "known_error": "For about 75 oxides and nitrides, the value at 300 K was a median 1.0 times the measured one, and 0.7 to 1.6 for eight in ten. Such cells' Young's moduli average about a fifth under the measured ones, so the speeds are probably a tenth low.", "longitudinal_and_transverse_speeds_km_per_s": [4.97, 2.44], "at_300_k_w_per_m_k": 0.88, "at_high_temperature_w_per_m_k": 0.98}, "thermodynamics": {"method": "Our harmonic sums over the same r²SCAN+rVV10 modes of our DFT code, at constant volume.", "known_error": "They weren't checked against measurements. They leave out anharmonicity, expansion, the glass transition and the configurational entropy.", "heat_capacity_j_per_g_k": {"100 K": 0.159, "150 K": 0.23, "200 K": 0.283, "250 K": 0.322, "300 K": 0.349, "400 K": 0.382, "500 K": 0.4, "600 K": 0.411}, "vibrational_entropy_at_300_k_j_per_k_and_mole_of_atoms": 22.5, "zero_point_energy_mev_per_atom": 60.1}, "vibrations": {"method": "Our sums over the same harmonic r²SCAN+rVV10 modes and Allen–Feldman diffusivities of our DFT code, with the cells pooled. A participation ratio is 1 where all atoms share a mode's energy equally.", "known_error": "They weren't checked against measurements. In four cells of various glasses, VASP's wavenumbers agreed within about 5 cm⁻¹ (root mean square). So small a cell describes the lowest band poorly, and overstates a localised mode's participation ratio.", "columns": ["per cent of the modes", "their mean diffusivity in mm²/s", "per cent of the conductivity at 300 K", "their mean participation ratio at Γ", "per cent of the infrared intensity at Γ, by the Born charges of every cell"], "by_wavenumber_per_cm": {"0 to 50": [2.2, 0.783, 6.5, 0.17, 0.3], "50 to 100": [9.9, 0.469, 17.6, 0.27, 1.4], "100 to 150": [12.6, 0.418, 19.7, 0.31, 2.4], "150 to 200": [9.7, 0.399, 14.0, 0.35, 4.3], "200 to 250": [8.4, 0.256, 7.6, 0.35, 6.3], "250 to 300": [6.9, 0.192, 4.4, 0.31, 10.8], "300 to 350": [7.0, 0.234, 5.1, 0.27, 14.0], "350 to 400": [7.1, 0.27, 5.7, 0.27, 16.9], "400 to 450": [6.9, 0.29, 5.5, 0.29, 16.6], "450 to 500": [7.1, 0.264, 4.8, 0.29, 9.8], "500 to 550": [6.9, 0.243, 3.9, 0.28, 6.8], "550 to 600": [6.0, 0.225, 2.9, 0.23, 4.9], "600 to 650": [4.8, 0.167, 1.5, 0.17, 2.8], "650 to 700": [3.5, 0.099, 0.6, 0.09, 2.1], "700 to 750": [1.0, 0.026, 0.0, 0.04, 0.6], "750 to 800": [0.1, 0.007, 0.0, 0.03, 0.1]}}, "dielectric_response": {"method": "Perturbation theory in r²SCAN+rVV10 by our DFT code, on a shifted 2×2×2 mesh, with the ions' part from the harmonic modes at Γ. One soft mode can dominate that part in a cell, so these are medians over every cell.", "known_error": "These weren't themselves checked against measurements. In 356 oxide cells both constants were a median 2% above those of a method in VASP, whose static constant erred by about 25% against measured oxides. That one was 1.6 to 1.8 times too high for five of nine films with much La or Zr, and only 0.4 to 0.6 of the four highest measured constants, those of Nb₂O₅, SrTa₂O₆, LaLuO₃ and a bismuth borate.", "electronic_dielectric_constant": 4.48, "static_dielectric_constant": 16.8, "mean_born_charges_e": {"Hf": 4.9, "In": 3.28, "O": -2.22}}, "notes_on_the_results": {"remarks": ["1 of the 6 melts ended with crystallites or stacked layers, and is left out."]}, "run_times": ["r²SCAN+rVV10 relaxation, perturbation theory with a field and Allen–Feldman sums in our DFT code, 5 runs (99 to 102 atoms): 488 to 1,314 s each on 16 vCPUs (AMD EPYC)."]}